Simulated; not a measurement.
{"formula": "BaLaMg4Pt2", "space_group": "Amm2", "property": "electric field gradients and quadrupole couplings", "method": {"name": "r²SCAN", "program": "dft", "known_error": "These runs use's own PAW data, which differ from the ground state's."}, "notes": ["The gradients are for atoms at rest. Vzz is the tensor's principal value of largest size. A coupling is the size of eQVzz/h, for the isotope's tabulated quadrupole moment Q (Stone, IAEA, INDC(NDS)-0833, 2021). A site's number counts its element's sites in the structure's order.", "Spin–orbit coupling is left out, which can move the gradients at and beside Pt. In our tests it moved some heavy elements' by next to nothing, and Bi's in Bi₂Se₃ by over half."], "caution": "Some of these results are doubtful; see the notes after them.", "values": {"sites": {"Ba": {"Vzz_1e21_V_per_m2": -5.93, "asymmetry": 0.86, "isotope": "137Ba", "quadrupole_coupling_size_MHz": 33.9, "highest_NQR_line_MHz": 18.9}, "La": {"Vzz_1e21_V_per_m2": 10.0, "asymmetry": 0.35, "isotope": "139La", "quadrupole_coupling_size_MHz": 50.0, "highest_NQR_line_MHz": 10.6}, "Mg1": {"Vzz_1e21_V_per_m2": 1.31, "asymmetry": 0.67, "isotope": "25Mg", "quadrupole_coupling_size_MHz": 6.31, "highest_NQR_line_MHz": 1.76}, "Mg2": {"Vzz_1e21_V_per_m2": 0.91, "asymmetry": 0.71, "isotope": "25Mg", "quadrupole_coupling_size_MHz": 4.39, "highest_NQR_line_MHz": 1.22}, "Pt1": {"Vzz_1e21_V_per_m2": 27.0, "asymmetry": 0.78, "Vzz_axis": "along c (towards a neighbouring Ba)"}, "Pt2": {"Vzz_1e21_V_per_m2": -20.1, "asymmetry": 1.0}}}, "structure": {"cell": {"a": 8.299, "b": 4.327, "c": 11.04}, "sites": [["Ba", "2a", 0, 0, 0], ["La", "2b", 0.5, 0, 0.1156], ["Mg", "4c", 0.1946, 0, 0.721], ["Mg", "4c", 0.3115, 0, 0.3928], ["Pt", "2a", 0, 0, 0.2788], ["Pt", "2b", 0.5, 0, 0.8285]], "relaxed_in": "r²SCAN", "starting_structure": "a calculated one from the Open Quantum Materials Database"}, "ground_state": {"method": "r²SCAN", "program": "dft", "energy_above_hull_meV_per_atom": 28, "magnetic_order": "none"}, "notes_on_the_results": {"notes": ["By Löwdin's projections in the DFT code, Pt1's d orbitals hold 9.38 electrons, and dxy + dx²−y² − (dxz + dyz)/2 − dz² is +0.02, with z along the axis of Vzz; Pt2's d orbitals hold 9.33 electrons, and dxy + dx²−y² − (dxz + dyz)/2 − dz² is −0.05, with z along the axis of Vzz. These counts move charge from anions to cations, so they compare only between sites with like neighbours, and to about 0.03 electron. A positive imbalance makes Vzz more positive, but uneven p orbitals, which aren't counted, often outweigh it.", "The gradient at Pt1 and Pt2 is what is left of large parts that cancel.", "At Ba, La, Mg1 and Mg2, a coarser mesh of k-points may change the gradient by up to a quarter, or by 0.04 × 10²¹ V/m² where it is small.", "We haven't compared a gradient at Pt1 and Pt2 with measurement, so the known error doesn't cover it.", "Where the asymmetry is near 1, Vzz's sign and axis say little."]}, "run_times": {"this_property": ["r²SCAN single point with electric field gradients (8 atoms, 2,100 k-points): 2.6 min on 4 vCPUs (Intel Xeon).", "r²SCAN single point with electric field gradients on a coarser k-mesh as a check (8 atoms, 1,024 k-points): 2.9 min on 4 vCPUs (Intel Xeon).", "r²SCAN single point (8 atoms, 480 k-points): 50 s on 4 vCPUs (AMD EPYC).", "Together these used 26 vCPU-minutes."]}}